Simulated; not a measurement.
{"formula": "Ba2MgIn3", "space_group": "Fmmm", "property": "relaxed structure and formation energy", "method": {"name": "r²SCAN", "program": "dft", "known_error": "On alloys and other crystals with few anions or none in our tests, it missed measured formation enthalpies by 0.05 eV per atom and volumes by 1.5% on average. Its competing phases and elements may have used any of our builds. Put on one zero, their energies agreed within 0.13 meV per atom in nine of ten, but about one magnetic run in fifty ended in another state."}, "notes": ["The hull is built from a list of measured and predicted phases of these elements, in the same method. Most of those were relaxed by a learned potential and then loosely by DFT, which in a few left the potential's cell as it was.", "The states at the Fermi level are averaged over about 0.1 eV.", "A label such as Ba1 counts that element's sites, in the structure's order.", "The formation energy is relative to bcc Ba, hcp Mg and tetragonal In."], "caution": "Some of these results are doubtful; see the notes after them.", "values": {"formation_energy_eV_per_atom": -0.489, "energy_above_hull_meV_per_atom": 58, "cohesive_energy_eV_per_atom": 2.65, "band_gap_eV": 0.0, "states_at_fermi_level_per_eV_per_atom": 0.37, "unenhanced_sommerfeld_coefficient_mJ_per_K2_per_mol_of_atoms": 0.87, "density_g_per_cm3": 5.19, "volume_Å3_per_atom": 34.33, "magnetic_order": "none", "dimensions_of_bonding": 3, "is_polar": false, "nearest_neighbours_Å": {"In–In": 2.96, "Mg–In": 2.98, "Ba–Mg": 3.71}, "neighbours": {"Ba1": "4 Mg at 3.71 Å, 8 In (4 at 3.72 and 4 at 3.73 Å) and 2 Ba at 4.42 Å", "Ba2": "2 Mg at 3.71 Å, 10 In (4 at 3.72, 4 at 3.73 and 2 at 3.74 Å) and 1 Ba at 4.32 Å", "Mg": "3 In (1 at 2.98 and 2 at 3.04 Å) and 6 Ba at 3.71 Å", "In1": "2 In at 2.96 Å, 1 Mg at 2.98 Å and 6 Ba (4 at 3.73 and 2 at 3.74 Å)", "In2": "2 In at 2.96 and 3.01 Å, 1 Mg at 3.04 Å and 6 Ba (4 at 3.72 and 2 at 3.73 Å)"}, "lowest_mixture_of_other_formulas": [{"formula": "BaIn2", "space_group": "Imma", "share_of_atoms": 0.5, "formation_energy_eV_per_atom": -0.655, "structure_is_from": "the Materials Project"}, {"formula": "BaMgIn", "space_group": "P4/nmm", "share_of_atoms": 0.5, "formation_energy_eV_per_atom": -0.439, "structure_is_from": "Alexandria"}], "energy_above_that_mixture_meV_per_atom": 58}, "structure": {"cell": {"a": 8.83, "b": 10.383, "c": 17.974}, "sites": [["Ba", "8f", 0.25, 0.25, 0.25], ["Ba", "8g", 0.2445, 0, 0], ["Mg", "8i", 0, 0, 0.1682], ["In", "8i", 0, 0, 0.3338], ["In", "16m", 0, 0.2465, 0.4163]], "relaxed_in": "r²SCAN", "before_relaxation": {"source": "a calculated one from the Alexandria database", "space_group": "Fmmm", "cell": {"a": 8.622, "b": 10.508, "c": 18.214}, "sites": [["Ba", "8f", 0.25, 0.25, 0.25], ["Ba", "8g", 0.2454, 0, 0], ["Mg", "8i", 0, 0, 0.168], ["In", "8i", 0, 0, 0.3335], ["In", "16m", 0, 0.248, 0.416]]}}, "notes_on_the_results": {"notes": ["DFT reaches this structure both by itself and after a learned potential has taken the relaxation's first steps. No distortion of lower symmetry was looked for, except any that an order of spins or orbitals brings, so the crystal may be unstable against one.", "Another structure of this formula, one from Alexandria in space group Cm, lies 53 meV per atom below the crystal. That structure has a formation energy of −0.542 eV per atom and 33.1 Å³ per atom, and is listed with 6 atoms in its primitive cell. On its own mesh of k-points, that structure's gap is zero in r²SCAN.", "No lower state came from starting with parallel or opposed spins."]}, "run_times": {"relaxation_and_ground_state": ["The learned potential PET-MAD, first guess at the structure, which DFT may not use (12 atoms): 14 s on 4 vCPUs (AMD EPYC).", "r²SCAN single point, 7 runs (12 atoms): from 18 s (75 k-points, light settings) to 98 s (32 k-points, spin-polarised) on 4 vCPUs (Intel Xeon), summing to 5.8 min.", "r²SCAN single point, 5 runs: from 16 s (12 atoms, 243 k-points) to 42 s (24 atoms, 48 k-points, spin-polarised, light settings) on 16 vCPUs, summing to 2.0 min.", "r²SCAN relaxation, 3 runs (12 atoms): from 10 s (45 k-points, 5 steps) to 17 s (135 k-points, 6 steps) on 16 vCPUs (Intel Xeon), summing to 39 s.", "r²SCAN single point with band energies (12 atoms, 128 k-points, bands at 102 k-points): 25 s on 16 vCPUs (Intel Xeon).", "Together these used 74 vCPU-minutes."]}}